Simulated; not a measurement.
{"formula": "Mg3HgSe4", "space_group": "Pmn2_1", "property": "piezoelectric response", "method": {"name": "r²SCAN+rVV10, from the Berry phases and stresses of strained cells, the Born charges and the vibrations at Γ, at 0 K, with the response to a field in r²SCAN", "program": "dft", "known_error": "In our tests of r²SCAN on three crystals like wurtzite, d₃₃ was 2 to 20% from the measured one, and a soft crystal's coefficients, or those whose electrons' and atoms' parts largely cancel, can be much further off."}, "notes": ["The coefficients are the independent ones of one domain, in Voigt's notation, with x along a and y in the plane of a and b. e is for a held strain, and d for a free crystal. Both change sign in the inverted crystal.", "The values leave out spin–orbit coupling.", "The remaining notes are on the crystal's structure and ground state.", "The gap in r²SCAN+rVV10 is typically 20 to 30% too narrow, by our tests."], "values": {"largest_longitudinal_e_C_per_m2": 0.37, "largest_longitudinal_d_pC_per_N": 8.6, "largest_shear_d_pC_per_N": 14.3, "size_of_hydrostatic_d_pC_per_N": 0.5, "largest_longitudinal_g_mV_m_per_N": 99.1, "largest_thickness_coupling_k2_percent": 2.0, "largest_shear_thickness_coupling_k2_percent": 4.2, "largest_clamped_film_e31f_C_per_m2": 0.38, "largest_harvesting_figure_GPa": 1.7, "e_C_per_m2": {"e15": -0.19, "e24": -0.19, "e31": -0.21, "e32": -0.21, "e33": 0.37}, "d_pC_per_N": {"d15": -14.3, "d24": -13.9, "d31": -4.5, "d32": -4.6, "d33": 8.6}, "elastic_constants_GPa": {"C11": 72.8, "C12": 43.1, "C13": 36.7, "C22": 72.4, "C23": 36.7, "C33": 81.7, "C44": 13.4, "C55": 13.4, "C66": 14.7}}, "structure": {"cell": {"a": 8.466, "b": 7.33, "c": 6.896}, "sites": [["Mg", "2a", 0, 0.1674, 0], ["Mg", "4b", 0.2496, 0.3337, 0.4996], ["Hg", "2a", 0, 0.833, 0.5028], ["Se", "2a", 0, 0.1767, 0.372], ["Se", "2a", 0, 0.8342, 0.8905], ["Se", "4b", 0.2425, 0.3378, 0.8718]], "relaxed_in": "r²SCAN+rVV10", "starting_structure": "a calculated one from the Alexandria database"}, "ground_state": {"method": "r²SCAN+rVV10", "program": "dft", "energy_above_hull_meV_per_atom": 30, "magnetic_order": "none"}, "notes_on_the_results": {"notes": ["The longitudinal e is largest in size along c, at +0.37 C/m². Of that, −0.58 comes from the electrons with the atoms held, and +0.95 from the atoms' shifts.", "A plate's most nearly longitudinal thickness vibration has a coupling k² of up to 2.0%, with the plate's normal along c. Along it, the static permittivity with the cell held is 9.2, and the stiffness against stretching is 82 GPa. A shear thickness vibration's k² is up to 4.2%, with the normal along (x, y, z) = (0.52, 0.00, 0.85). Its motion is along (x, y, z) = (0.90, 0.00, −0.44), with an e of 0.26 C/m² in size and a stiffness at zero field of 18.4 GPa. The static permittivity along that normal is 9.1.", "In a film that its substrate holds in the plane, the transverse coefficient e₃₁,f, which is the charge on its faces for a stretch in the plane, is up to 0.38 C/m² in size, with the film's normal along c. With that normal, e₃₁,f is −0.38 C/m² for any stretch in the plane. Of the −0.38, +0.55 comes from the electrons with the atoms held, and −0.93 from the atoms' shifts, to which the vibration at 276 cm⁻¹ (77% Mg and 23% Se, by kinetic energy) gives −0.59. The harvesting figure e₃₁,f²/ε is up to 1.7 GPa, with the normal along c, where the film's relative permittivity is 9.4.", "In size, the largest longitudinal d is 8.6 pC/N, along c. The largest voltage coefficient g of a plate with electrodes on its faces, which is d over the free crystal's permittivity, both along its normal, is 99.1 mV m/N, along c. The largest shear coefficient of any cut is 14.3 pC/N in size, with the field along a, and the shear in a plane that contains the field. The hydrostatic coefficient, which is the polarisation that an equal pressure on all sides gives, is 0.5 pC/N in size. For a field along the polar axis, in whichever sense gives the larger result, the least of the three principal strain coefficients is −4.6 pC/N."]}, "run_times": {"this_property": ["r²SCAN+rVV10 finite-difference Γ-point phonons with their ground state (16 atoms, 36 k-points): 2.5 min on 16 vCPUs (AMD EPYC).", "r²SCAN DFPT permittivity and Born charges with their ground state (16 atoms, 36 k-points, further k-points of its own for the field's response): 64 s on 16 vCPUs (AMD EPYC).", "r²SCAN+rVV10 single point with Berry-phase polarisation, 7 runs (16 atoms, 48 k-points): 28 to 42 s each on 4 vCPUs (AMD EPYC), summing to 4.2 min.", "Together these used 74 vCPU-minutes."]}}